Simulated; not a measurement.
{"formula": "CsTlZnBr4", "space_group": "P2_1/m", "property": "orbital make-up of the electronic states", "method": {"name": "r²SCAN+rVV10, with Löwdin's projections of the states", "program": "our DFT code", "known_error": "In our tests on 61 crystals, our DFT code and VASP agreed within 0.05 eV on a centre and 1 point on a share nine times in ten, but another choice of orbitals often changes a share by 10 to 60% of itself, and typically moves a centre by 0.1 eV, or by 0.3 for an early metal's d and 0.7 for a metal's p."}, "notes": ["Our DFT code projects the states on free atoms' orbitals, made orthogonal by Löwdin's method, and our own script averages over energy, so counts and shares are approximate.", "A shell's centre is the mean energy of the middle 80% of its filled states, over all its element's atoms, and its marks are the means around their 10% and 90% points. Its count includes its share of the bonds, so a formally empty shell has one too.", "In our tests against measurement (in arXiv:1505.05245 and arXiv:2007.11150), r²SCAN put the d states of Zn and Cd 1.6 to 3.2 eV too high.", "Energies are from the valence-band top, and states are counted down to −17 eV. A shell may have gaps between its marks, so its centre is a mean and needn't be a level. Weight in a distant band can pull a mark far out, and the centre too.", "The shares of the highest filled and the lowest empty state are means over any states that are degenerate with them. Those within 0.3 eV can differ, since a flatter band nearby can outweigh that state.", "The rest of the states lies in shells that aren't named, such as most elements' outer s, or in no orbital, as between the atoms. Most metals' empty p shells aren't projected on, so their neighbours' counts and shares take in part of that weight.", "The empty d shell of Cs isn't projected on, so the other atoms' shares take in part of that weight.", "These states are calculated without spin–orbit coupling, which would split Br 4p, Cs 5p and Tl 6p.", "The remaining notes are on the crystal's structure and ground state.", "Without spin–orbit coupling, the gap in r²SCAN+rVV10 of a halide of Tl or Pb is typically about 10% too narrow.", "With spin–orbit coupling a gap in r²SCAN+rVV10 is usually too narrow, so it needn't be nearer the real one than the gap without."], "structure": {"cell": {"a": 6.661, "b": 7.456, "c": 10.356, "beta": 112.98}, "sites": [["Cs", "2e", 0.1719, 0.25, 0.4051], ["Tl", "2e", 0.3107, 0.25, 0.9712], ["Zn", "2e", 0.6691, 0.25, 0.7874], ["Br", "2e", 0.8702, 0.25, 0.0387], ["Br", "2e", 0.8922, 0.25, 0.6548], ["Br", "4f", 0.442, 0.5119, 0.7308]], "relaxed_in": "r²SCAN+rVV10", "starting_structure": "a calculated one from the Alexandria database"}, "values": {"filled_shells": {"Cs 5p": {"electrons_per_atom": 6.0, "centre_eV": -6.96, "lower_mark_eV": -7.0, "upper_mark_eV": -6.8}, "Tl 6s": {"electrons_per_atom": 2.0, "centre_eV": -3.34, "lower_mark_eV": -4.5, "upper_mark_eV": -0.4}, "Tl 6p": {"electrons_per_atom": 0.8, "centre_eV": null, "lower_mark_eV": null, "upper_mark_eV": -1.1}, "Zn 3d": {"electrons_per_atom": 10.0, "centre_eV": -5.67, "lower_mark_eV": -5.8, "upper_mark_eV": -5.0}, "Br 4p": {"electrons_per_atom": 5.6, "centre_eV": -1.49, "lower_mark_eV": -3.5, "upper_mark_eV": -0.6}}, "shares_within_0.3_eV_of_the_valence_band_top_percent": {"Br 4p": 74, "Tl 6s": 24, "Zn 3d": 1, "Tl 6p": 1, "the rest": 1}, "shares_within_0.3_eV_of_the_conduction_band_bottom_percent": {"Tl 6p": 80, "Br 4p": 10, "the rest": 10}, "shares_of_the_highest_filled_state_percent": {"Br 4p": 72, "Tl 6s": 26, "Zn 3d": 1, "the rest": 1}, "shares_of_the_lowest_empty_state_percent": {"Tl 6p": 82, "Br 4p": 8, "the rest": 10}}, "ground_state": {"method": "r²SCAN+rVV10", "program": "our DFT code", "energy_above_hull_meV_per_atom": 0, "magnetic_order": "none"}, "notes_on_the_results": {"notes": ["Part of Tl 6p lies far down, among the s bands, which pull its lower mark down to −14.0 eV, and can pull its centre too, which comes out at −4.06 eV, so neither is given as a value.", "The highest energy at which Cs 5p holds most of the states is −6.85 eV, and the next band begins 1.05 eV above that."]}, "run_times": {"this_property": ["Our DFT code, r²SCAN+rVV10 single point with density of states (14 atoms, 48 k-points, 432-point k-mesh for the density of states): 40 s on 16 vCPUs (AMD EPYC)."]}}